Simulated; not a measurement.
{"formula": "Nb3AsN", "space_group": "Cmcm", "property": "plasma frequency and Fermi velocity", "method": {"name": "r²SCAN", "program": "The DFT code and BoltzTraP2 26.3.1", "known_error": "In our tests on 28 metals, its plasma frequencies missed the measured ones by 13% in the median and were mostly too high, most of all in the magnets Fe and FeSn, at 1.7 and 2.6 times the measured."}, "notes": ["BoltzTraP2 interpolated the bands from 630 irreducible k-points. The sums over the Fermi surface are at 300 K, without spin–orbit coupling. The plasma frequency is Drude's, unscreened. All electrons are taken to have one mean free path λ, which isn't calculated. Correlations that make electrons heavier are left out."], "structure": {"cell": {"a": 3.364, "b": 10.716, "c": 8.077}, "sites": [["Nb", "4c", 0, 0.054, 0.25], ["Nb", "8f", 0, 0.3704, 0.0501], ["As", "4c", 0, 0.746, 0.25], ["N", "4a", 0, 0, 0]], "relaxed_in": "r²SCAN", "starting_structure": "a calculated one from the Open Quantum Materials Database"}, "values": {"plasma_frequency_eV": 3.71, "rms_fermi_velocity_1e5_m_per_s": 3.97, "resistivity_times_mean_free_path_1e-16_ohm_m2": 15.2, "lowest_plasma_frequency_eV": 3.1, "highest_plasma_frequency_eV": 4.07, "resistivity_times_mean_free_path_along_best_axis_1e-16_ohm_m2": 12.0, "resistivity_times_mean_free_path_along_worst_axis_1e-16_ohm_m2": 22.5}, "ground_state": {"method": "r²SCAN", "program": "dft", "energy_above_hull_meV_per_atom": 90, "magnetic_order": "none"}, "notes_on_the_results": {"notes": ["The plasma frequency is 4.07 eV along a, 3.89 along c and 3.10 along b, with a root mean square of 3.71. On their own k-mesh, these sums have 0.49 states per eV and atom at the Fermi level.", "The resistivity times λ is 12.0 × 10⁻¹⁶ Ω m² along a, 14.3 along c and 22.5 along b, with a harmonic mean of 15.2."]}, "run_times": {"this_property": ["r²SCAN single point with band energies, 5 runs (10 atoms, 288 k-points): from 5 s (bands at 114 k-points) to 22 s (bands at 630 k-points) on 16 vCPUs, summing to 62 s.", "BoltzTraP2, band interpolation and Boltzmann transport, 3 runs (10 atoms, 8 bands): from 4 s (114 irreducible k-points) to 8 s (630 irreducible k-points) on 4 vCPUs (AMD EPYC), summing to 16 s.", "Together these used 18 vCPU-minutes."]}}